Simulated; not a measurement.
{"formula": "Ag3TaTe4", "space_group": "P-43m", "property": "surface energy and band edges", "of": {"face": "(1 1 0)", "termination": "half a plane of Ag2Te2, with AgTaTe2 at 2.22 Å beneath it as cut"}, "method": {"name": "r²SCAN+rVV10 on a slab, with HSE06 for the band edges that are marked so", "program": "dft", "known_error": "In our tests on ten faces, ionisation energies were on average 0.4 eV off in HSE06 and 0.8 in r²SCAN, and up to 1.1 and 1.7 too low (MgO), and seven faces' affinities 0.3 and 0.4 eV off on average, and up to 0.9 and 1.2; the surface energy is untested."}, "notes": ["The band edges are the crystal's own, and leave out the face's states in the gap.", "The cut leaves half of one plane on each side, and a face that ends in a whole plane can have very different values.", "The cut breaks 7.0 Ag–Te (2.73 Å) bonds per nm², besides 3.5 Ag–Ta (3.18 Å) contacts, for the two new faces together.", "The slab is bare and stoichiometric. A learned potential (PET-OMat) chose its cut and starting positions, from which r²SCAN+rVV10 relaxed it, with its middle held. A reconstruction may have been missed.", "The remaining notes are on the crystal's structure and ground state.", "r²SCAN+rVV10 puts Cu's and Ag's filled d levels too high, so such a compound's gap is typically 0.6 to 1.1 eV too narrow, and can close.", "With spin–orbit coupling a gap in r²SCAN+rVV10 is usually too narrow, so it needn't be nearer the real one than the gap without."], "values": {"surface_energy_J_per_m2": 0.51, "ionisation_energy_eV": 4.57, "electron_affinity_eV": 3.15, "ionisation_energy_hse06_eV": 4.78, "electron_affinity_hse06_eV": 2.88, "gap_at_face_eV": 1.32, "empty_surface_states_below_conduction_bottom_eV": 0.1, "tensile_surface_stress_averaged_over_directions_N_per_m": 0.2, "outer_atoms_move_out_from_slab_middle_A": {"Te": 0.01, "Ag": -0.47}}, "structure": {"cell": {"a": 6.353}, "sites": [["Ag", "3c", 0, 0.5, 0.5], ["Ta", "1b", 0.5, 0.5, 0.5], ["Te", "4e", 0.2548, 0.2548, 0.2548]], "relaxed_in": "r²SCAN+rVV10", "starting_structure": "a calculated one from the Alexandria database", "slab": {"atoms": 40, "thickness_A": 22.5, "surface_cell": {"a": 6.35, "b": 8.98, "gamma": 90.0}}}, "ground_state": {"method": "r²SCAN+rVV10", "program": "dft", "energy_above_hull_meV_per_atom": 0, "magnetic_order": "none"}, "notes_on_the_results": {"notes": ["The values leave out spin–orbit coupling, which takes the crystal's gap from 1.43 to 1.31 eV, and can move both band edges."]}, "run_times": {"this_property": ["The learned potential PET-OMat, first guess at the structure, which DFT may not use (8 atoms): 8 s on 4 vCPUs (Intel Xeon).", "The learned potential PET-OMat, screening and relaxations of candidate slabs, 3 runs (at most 128 atoms): from 35 s (1 face) to 3.7 min (8 faces) on 16 vCPUs, summing to 5.2 min.", "r²SCAN+rVV10 single point, 10 runs (cell with vacuum): from 18 s (32 atoms, 9 k-points) to 62 s (24 atoms, 81 k-points) on 16 vCPUs (AMD EPYC), summing to 6.4 min.", "r²SCAN+rVV10 single point, 9 runs: from 8 s (8 atoms, 4×4×4 k-mesh) to 1.9 min (8 atoms, 882 k-points) on 4 vCPUs (AMD EPYC), summing to 5.1 min.", "r²SCAN+rVV10 relaxation in a fixed cell, 7 runs (cell with vacuum): from 20 s (24 atoms, 4 k-points, 6 steps) to 50 s (40 atoms, 25 k-points, 4 steps) on 16 vCPUs (AMD EPYC), summing to 4.0 min.", "r²SCAN+rVV10 single point with band energies, 3 runs (cell with vacuum): from 60 s (48 atoms, 9 k-points, bands at 10 k-points) to 99 s (40 atoms, 12 k-points, bands at 20 k-points) on 16 vCPUs (AMD EPYC), summing to 3.7 min.", "r²SCAN+rVV10 single point with band energies, 2 runs (8 atoms, bands at 1 k-point): 8 s (54 k-points) and 8 s (32 k-points) on 4 vCPUs (AMD EPYC).", "HSE06 single point with band energies (8 atoms, 54 k-points, bands at 2 k-points): 20 s on 16 vCPUs (AMD EPYC).", "HSE06 single point, 3 runs (cell with vacuum): from 56 s (24 atoms, 4 k-points) to 2.0 min (24 atoms, 9 k-points) on 16 vCPUs (AMD EPYC), summing to 4.1 min.", "Together these used 6.7 vCPU-hours.", "These runs were for 4 cuts of its faces together."]}}